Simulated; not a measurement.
{"formula": "Ba7In2P", "space_group": "C2/c", "property": "relaxed structure and formation energy", "method": {"name": "r²SCAN", "program": "dft", "known_error": "On alloys and other crystals with few anions or none in our tests, it missed measured formation enthalpies by 0.05 eV per atom and volumes by 1.5% on average. Its competing phases and elements may have used any of our builds. Put on one zero, their energies agreed within 0.13 meV per atom in nine of ten, but about one magnetic run in fifty ended in another state."}, "notes": ["DFT took every step of the relaxation. No distortion of lower symmetry was looked for, except any that an order of spins or orbitals brings, so the crystal may be unstable against one.", "The hull is built from a list of measured and predicted phases of these elements, in the same method. Most of those were relaxed by a learned potential and then loosely by DFT, which in a few left the potential's cell as it was.", "A label such as Ba1 counts that element's sites, in the structure's order.", "Our list of phases has no other structure of this formula, so none was compared."], "caution": "Some of these results are doubtful; see the notes after them.", "values": {"formation_energy_eV_per_atom": -0.513, "energy_above_hull_meV_per_atom": 78, "cohesive_energy_eV_per_atom": 2.76, "band_gap_eV": 0.0, "states_at_fermi_level_per_eV_per_atom": 0.25, "unenhanced_sommerfeld_coefficient_mJ_per_K2_per_mol_of_atoms": 0.58, "density_g_per_cm3": 4.56, "volume_Å3_per_atom": 44.45, "magnetic_order": "ferromagnetic", "kind_of_order_is_decided_in_this_method": true, "net_moment_μB_per_formula_unit": 0.92, "dimensions_of_bonding": 3, "is_polar": false, "nearest_neighbours_Å": {"Ba–P": 3.27, "Ba–In": 3.47}, "neighbours": {"Ba1": "1 P at 3.28 Å, 2 In at 3.77 Å and 10 Ba at 4.00 to 4.54 Å", "Ba2": "1 P at 3.27 Å, 2 In at 3.52 and 3.94 Å and 9 Ba at 3.78 to 4.60 Å", "Ba3": "3 In (1 at 3.51, 1 at 3.67 and 1 at 4.23 Å), 1 P at 3.76 Å and 10 Ba at 3.95 to 4.60 Å", "Ba4": "1 P at 3.46 Å, 3 In (1 at 3.47, 1 at 3.58 and 1 at 3.60 Å) and 6 Ba at 3.78 to 4.17 Å", "In": "9 Ba at 3.47 to 4.23 Å", "P": "7 Ba at 3.27 to 3.76 Å"}, "lowest_mixture_of_other_formulas": [{"formula": "Ba28In11", "space_group": "Imm2", "share_of_atoms": 0.709, "formation_energy_eV_per_atom": -0.395, "structure_is_by_analogy": true}, {"formula": "Ba5P3", "space_group": "P6_3/mcm", "share_of_atoms": 0.267, "formation_energy_eV_per_atom": -1.168, "structure_is_by_analogy": true}, {"formula": "Ba", "share_of_atoms": 0.024}], "energy_above_that_mixture_meV_per_atom": 78}, "structure": {"cell": {"a": 18.523, "b": 8.48, "c": 12.193, "beta": 111.82}, "sites": [["Ba", "4e", 0, 0.1469, 0.25], ["Ba", "8f", 0.1003, 0.2696, 0.6243], ["Ba", "8f", 0.132, 0.2338, 0.0089], ["Ba", "8f", 0.1921, 0.412, 0.3498], ["In", "8f", 0.2066, -0.0046, 0.841], ["P", "4e", 0, 0.5333, 0.25]], "relaxed_in": "r²SCAN", "before_relaxation": {"source": "a calculated one from the Alexandria database", "space_group": "C2/c", "cell": {"a": 18.778, "b": 8.398, "c": 12.282, "beta": 111.94}, "sites": [["Ba", "4e", 0, 0.141, 0.25], ["Ba", "8f", 0.0973, 0.274, 0.619], ["Ba", "8f", 0.1309, 0.2291, 0.0082], ["Ba", "8f", 0.1912, 0.4119, 0.3517], ["In", "8f", 0.2088, 0.0007, 0.8383], ["P", "4e", 0, 0.5343, 0.25]]}}, "notes_on_the_results": {"notes": ["The states at the Fermi level are averaged over about 0.1 eV. Its bands overlap so little that this average may be what gives it most of them, so they and the Sommerfeld coefficient are only rough.", "Started from a learned potential's guess instead, DFT relaxes the crystal into another form, which isn't clearly lower.", "The formation energy is relative to bcc Ba, tetragonal In and black P (measured enthalpies usually start from red P or else from white P, which lies higher).", "DFT often gives a metal weak moments that the real one lacks, so this one's may not be real.", "It has no gap, as the valence and conduction bands overlap, by at least 0.13 eV."]}, "run_times": {"relaxation_and_ground_state": ["The learned potential PET-MAD, first guess at the structure, which DFT may not use (20 atoms): 12 s on 4 vCPUs (AMD EPYC).", "r²SCAN single point, 26 runs: from 7 s (20 atoms, 36 k-points, light settings) to 3.9 min (20 atoms, 36 k-points, spin-polarised, light settings) on 16 vCPUs, summing to 25 min.", "r²SCAN relaxation, 9 runs: from 47 s (20 atoms, 60 k-points, 7 steps) to 6.8 min (40 atoms, 60 k-points, spin-polarised, 5 steps) on 16 vCPUs, summing to 19 min.", "r²SCAN single point with band energies, 3 runs (20 atoms, 108 k-points, spin-polarised): from 86 s (bands at 35 k-points) to 3.3 min (bands at 24 k-points) on 16 vCPUs, summing to 7.8 min.", "Together these used 14 vCPU-hours."]}}